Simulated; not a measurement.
{"formula": "PtSi", "space_group": "Pnma", "property": "relaxed structure and ground state", "method": {"name": "MS2", "program": "VASP 6.6.1", "in_general": "The crystal is relaxed with density functional theory in VASP, a plane-wave PAW code, using MS2, a meta-GGA functional, with spin. DFT starts from a learned potential's guess (PET-MAD or PET-OMat) where that lies near the starting structure, and from the starting structure too where the guess goes far. A few collinear magnetic orders are tried wherever a moment survives, and the relaxation keeps the starting symmetry unless such an order lowers it. All this is at 0 K, for perfectly ordered crystals, without zero-point energy, spin–orbit coupling, a Hubbard U or long-range dispersion forces. VASP gives the energies, forces and stresses, and our own optimiser moves the atoms and the cell, with the stress corrected for the finite cutoff. In our tests, runs on one structure settled in states up to 0.17 eV per atom apart, and volumes were up to 8% too small."}, "structure": {"cell": {"a": 5.575, "b": 3.602, "c": 5.906}, "sites": [["Pt", "4c", 0.0021, 0.25, 0.1911], ["Si", "4c", 0.323, 0.25, 0.9155]], "relaxed_in": "MS2", "starting_structure": "a measured one from the Crystallography Open Database", "before_relaxation": {"space_group": "Pnma", "cell": {"a": 5.577, "b": 3.587, "c": 5.916}, "sites": [["Pt", "4c", 0.0044, 0.25, 0.1922], ["Si", "4c", 0.323, 0.25, 0.917]]}}, "values": {"volume_Å3_per_atom": 14.83, "density_g_per_cm3": 12.5, "formation_energy_eV_per_atom": -0.556, "band_gap_eV": 0.0, "magnetic_order": "none"}, "measured": ["Measured at an unlisted temperature: a = 5.577 Å, b = 3.587 Å and c = 5.916 Å (Graeber et al., Acta Crystallographica B 29, 1991, 1973; COD 2106969). The relaxed volume is 0.2% larger. In the measured cell, the relaxed fractional coordinates put every atom within 0.02 Å of its measured place."], "notes_on_the_results": {"notes": ["Relaxed PtSi: space group Pnma, 8 atoms in the primitive cell, 14.83 Å³ per atom, 12.50 g/cm³", "Neighbours: Pt has 6 Si at 2.42 to 2.63 Å and 4 Pt (2 at 2.87 and 2 at 2.89 Å). Si has 6 Pt at 2.42 to 2.63 Å and 2 Si at 2.85 Å.", "Formation energy: −0.556 eV per atom, from fcc Pt (space group Fm-3m) and Si (space group Fd-3m).", "Magnetism: no moments. No lower state came from starting with parallel spins.", "Band gap (MS2): none, so it is a metal. Its electrons could fill whole bands, but these overlap the next by at least 1.64 eV. The density of states at the Fermi level, averaged over about 0.1 eV, is 0.23 per eV per atom."]}, "run_times": {"this_calculation": ["VASP, MS2 single point, 4 runs (8 atoms): from 86 s (192 k-points, light settings) to 3.0 min (192 k-points, spin-polarised, light settings) on 4 vCPUs (AMD EPYC), summing to 8.8 min.", "The learned potential PET-OMat, finite-difference Hessian to precondition DFT's relaxation, 2 runs (8 atoms): 8 to 10 s each on 4 vCPUs.", "VASP, MS2 relaxation, 2 runs (8 atoms): 2.9 min (160 k-points, 5 steps) and 3.4 min (400 k-points, 3 steps) on 16 vCPUs (AMD EPYC).", "VASP, MS2 single point with band energies (8 atoms, 400 k-points, bands at 198 k-points): 3.8 min on 16 vCPUs (AMD EPYC).", "Together these used 3.3 vCPU-hours."]}}